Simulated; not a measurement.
{"series": "Core levels of the products of the adsorption of the metal carbonyls on bare Si(100), with buckled dimers (p(2×2))", "what_changes": "the metal", "about": "These values are gathered from the members' own records, and the series may have further members that aren't given here. A pair of members is compared in the methods that have both. The methods disagree on it if two put it in opposite orders, each by more than any stated margin, and it's otherwise too close to tell if one is within that margin. Signs are counted likewise. A percentage is null where the mean size is within the margin. Agreement between methods doesn't show that they're right.", "quantities": [{"quantity": "O 1s binding energy from the clean face's vacuum level, in eV", "methods_and_checks": ["Plane-wave PAW DFT in VASP 6.6.1, as the difference of total energies with and without a core hole, corrected on a surface for the hole's periodic images. Each functional takes the same structure, which r²SCAN+rVV10 in our DFT code relaxed, mostly from a learned potential's proposal. Each element's binding energies are tied to one measured line, so the functionals' agreement on their size shows little, and it's their changes between members that test them. The runs have a frozen core, and on our test molecules r²SCAN's 2p shifts of Al, Si, P and S were on average 6 to 7% larger than all-electron PySCF's, by up to 0.6 eV, and some metals' were off by as large a share or more. A small shift whose initial- and final-state parts nearly cancel can be off by a larger one. A member with unlike atoms of an element gives the sort that its note names. Unless the quantity names an element, that atom can be of another element from one member to the next, as the one that binds comes first. Outside metals each face has its own zero, its vacuum level, so a change of binding energy between faces includes that of their potentials, and spectra wouldn't show it as it stands. Members can differ in their site and coverage, and their own records have the known errors."], "members": [{"member": "Mo(CO)6", "note": "", "r²SCAN": 538.65, "HSE06": 538.59, "PBEsol": 538.59}, {"member": "W(CO)6", "note": "1s of O in C5O5W, bonded to C, and to Si of the surface; its sort is unchecked against measurements", "r²SCAN": 538.61, "HSE06": 538.55, "PBEsol": 538.56}], "agreement": {"margin": 0.1, "all methods": {"on_each_member's_sign": {"agree": 2, "disagree": 0}, "on_each_pair's_order": {"agree": 0, "disagree": 0, "too_close_to_tell": 1}}, "HSE06 against r²SCAN": {"on_each_member's_sign": {"agree": 2, "disagree": 0}, "on_each_pair's_order": {"agree": 0, "disagree": 0, "too_close_to_tell": 1}, "mean_difference": -0.06, "mean_absolute_difference_as_percent_of_the_mean_size": 0.0, "mean_absolute_difference_in_changes_between_members_as_percent_of_their_mean_size": null}, "PBEsol against r²SCAN": {"on_each_member's_sign": {"agree": 2, "disagree": 0}, "on_each_pair's_order": {"agree": 0, "disagree": 0, "too_close_to_tell": 1}, "mean_difference": -0.055, "mean_absolute_difference_as_percent_of_the_mean_size": 0.0, "mean_absolute_difference_in_changes_between_members_as_percent_of_their_mean_size": null}}}, {"quantity": "C 1s binding energy from the clean face's vacuum level, in eV", "methods_and_checks": ["Plane-wave PAW DFT in VASP 6.6.1, as the difference of total energies with and without a core hole, corrected on a surface for the hole's periodic images. Each functional takes the same structure, which r²SCAN+rVV10 in our DFT code relaxed, mostly from a learned potential's proposal. Each element's binding energies are tied to one measured line, so the functionals' agreement on their size shows little, and it's their changes between members that test them. The runs have a frozen core, and on our test molecules r²SCAN's 2p shifts of Al, Si, P and S were on average 6 to 7% larger than all-electron PySCF's, by up to 0.6 eV, and some metals' were off by as large a share or more. A small shift whose initial- and final-state parts nearly cancel can be off by a larger one. A member with unlike atoms of an element gives the sort that its note names. Unless the quantity names an element, that atom can be of another element from one member to the next, as the one that binds comes first. Outside metals each face has its own zero, its vacuum level, so a change of binding energy between faces includes that of their potentials, and spectra wouldn't show it as it stands. Members can differ in their site and coverage, and their own records have the known errors."], "members": [{"member": "Mo(CO)6", "note": "1s of C in CO, bonded to O, and to Si of the surface; its own record has a doubt; its sort is unchecked against measurements. Its energy was slow to settle, probably as electrons drifted into a level that the hole pulls down, so every functional's value may include some or all of that transfer.", "r²SCAN": 291.75, "HSE06": 292.32, "PBEsol": 291.51}, {"member": "W(CO)6", "note": "1s of C in CO, bonded to O, and to Si of the surface; its own record has a doubt; its sort is unchecked against measurements. Its energy was slow to settle, probably as electrons drifted into a level that the hole pulls down, so every functional's value may include some or all of that transfer.", "r²SCAN": 291.74, "HSE06": 292.32, "PBEsol": 291.51}], "agreement": {"margin": 0.1, "all methods": {"on_each_member's_sign": {"agree": 2, "disagree": 0}, "on_each_pair's_order": {"agree": 0, "disagree": 0, "too_close_to_tell": 1}}, "HSE06 against r²SCAN": {"on_each_member's_sign": {"agree": 2, "disagree": 0}, "on_each_pair's_order": {"agree": 0, "disagree": 0, "too_close_to_tell": 1}, "mean_difference": 0.575, "mean_absolute_difference_as_percent_of_the_mean_size": 0.2, "mean_absolute_difference_in_changes_between_members_as_percent_of_their_mean_size": null}, "PBEsol against r²SCAN": {"on_each_member's_sign": {"agree": 2, "disagree": 0}, "on_each_pair's_order": {"agree": 0, "disagree": 0, "too_close_to_tell": 1}, "mean_difference": -0.235, "mean_absolute_difference_as_percent_of_the_mean_size": 0.1, "mean_absolute_difference_in_changes_between_members_as_percent_of_their_mean_size": null}}}, {"quantity": "shift from the substrate's own line, of a surface atom that the species has changed, in eV", "methods_and_checks": ["Plane-wave PAW DFT in VASP 6.6.1, as the difference of total energies with and without a core hole, corrected on a surface for the hole's periodic images. Each functional takes the same structure, which r²SCAN+rVV10 in our DFT code relaxed, mostly from a learned potential's proposal. Each element's binding energies are tied to one measured line, so the functionals' agreement on their size shows little, and it's their changes between members that test them. The runs have a frozen core, and on our test molecules r²SCAN's 2p shifts of Al, Si, P and S were on average 6 to 7% larger than all-electron PySCF's, by up to 0.6 eV, and some metals' were off by as large a share or more. A small shift whose initial- and final-state parts nearly cancel can be off by a larger one. A member with unlike atoms of an element gives the sort that its note names. Unless the quantity names an element, that atom can be of another element from one member to the next, as the one that binds comes first. Outside metals each face has its own zero, its vacuum level, so a change of binding energy between faces includes that of their potentials, and spectra wouldn't show it as it stands. Members can differ in their site and coverage, and their own records have the known errors."], "members": [{"member": "Mo(CO)6", "note": "2p3/2 of surface Si bonded to 3 Si, and to C of the species; its sort is unchecked against measurements", "r²SCAN": 1.03, "HSE06": 1.06, "PBEsol": 0.93}, {"member": "W(CO)6", "note": "2p3/2 of surface Si bonded to 3 Si, and to C of the species; its sort is unchecked against measurements", "r²SCAN": 1.04, "HSE06": 1.07, "PBEsol": 0.93}], "agreement": {"margin": 0.1, "all methods": {"on_each_member's_sign": {"agree": 2, "disagree": 0}, "on_each_pair's_order": {"agree": 0, "disagree": 0, "too_close_to_tell": 1}}, "HSE06 against r²SCAN": {"on_each_member's_sign": {"agree": 2, "disagree": 0}, "on_each_pair's_order": {"agree": 0, "disagree": 0, "too_close_to_tell": 1}, "mean_difference": 0.03, "mean_absolute_difference_as_percent_of_the_mean_size": 2.9, "mean_absolute_difference_in_changes_between_members_as_percent_of_their_mean_size": null}, "PBEsol against r²SCAN": {"on_each_member's_sign": {"agree": 2, "disagree": 0}, "on_each_pair's_order": {"agree": 0, "disagree": 0, "too_close_to_tell": 1}, "mean_difference": -0.105, "mean_absolute_difference_as_percent_of_the_mean_size": 10.1, "mean_absolute_difference_in_changes_between_members_as_percent_of_their_mean_size": null}}}]}